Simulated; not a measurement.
{"formula": "MgRuSn4", "space_group": "I4/mcm", "property": "plasma frequency and Fermi velocity", "method": {"name": "r²SCAN", "program": "The DFT code and BoltzTraP2 26.3.1", "known_error": "In our tests on 28 metals, its plasma frequencies missed the measured ones by 13% in the median and were mostly too high, most of all in the magnets Fe and FeSn, at 1.7 and 2.6 times the measured."}, "notes": ["BoltzTraP2 interpolated the bands from 1352 irreducible k-points. The sums over the Fermi surface are at 300 K, without spin–orbit coupling. The plasma frequency is Drude's, unscreened. All electrons are taken to have one mean free path λ, which isn't calculated. Correlations that make electrons heavier are left out."], "values": {"plasma_frequency_eV": 2.48, "rms_fermi_velocity_1e5_m_per_s": 4.65, "resistivity_times_mean_free_path_1e-16_ohm_m2": 44.3, "lowest_plasma_frequency_eV": 1.72, "highest_plasma_frequency_eV": 3.55, "resistivity_times_mean_free_path_along_best_axis_1e-16_ohm_m2": 24.3, "resistivity_times_mean_free_path_along_worst_axis_1e-16_ohm_m2": 75.7}, "structure": {"cell": {"a": 6.779, "c": 11.3}, "sites": [["Mg", "4c", 0, 0, 0], ["Ru", "4a", 0, 0, 0.25], ["Sn", "16l", 0.1546, 0.6546, 0.1398]], "relaxed_in": "r²SCAN", "starting_structure": "a measured one from the Crystallography Open Database"}, "ground_state": {"method": "r²SCAN", "program": "dft", "energy_above_hull_meV_per_atom": 0, "magnetic_order": "none"}, "notes_on_the_results": {"notes": ["The plasma frequency is 1.72 eV in the ab plane and 3.55 along c, with a root mean square of 2.48.", "The resistivity times λ is 75.7 × 10⁻¹⁶ Ω m² in the ab plane and 24.3 along c, with a harmonic mean of 44.3."]}, "run_times": {"this_property": ["r²SCAN single point with band energies (12 atoms, 200 k-points, bands at 38 k-points): 13 s on 4 vCPUs (AMD EPYC).", "r²SCAN single point with band energies, 8 runs (12 atoms, 200 k-points): from 11 s (bands at 84 k-points) to 2.1 min (bands at 1,352 k-points) on 16 vCPUs, summing to 4.3 min.", "BoltzTraP2, band interpolation and Boltzmann transport, 5 runs (12 atoms): from 4 s (5 bands, 38 irreducible k-points) to 16 s (6 bands, 1,352 irreducible k-points) on 4 vCPUs, summing to 39 s.", "Together these used 72 vCPU-minutes."]}}